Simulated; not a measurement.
{"formula": "K3WO(SH)S3", "space_group": "Pmn2_1", "property": "relaxed structure and formation energy", "method": {"name": "r²SCAN+rVV10", "program": "dft", "known_error": "On compounds with a large volume per atom in our tests, it missed measured formation enthalpies by 0.06 eV per atom and volumes by 1.7% on average. Its competing phases and elements may have used one too. Put on one zero, their energies agreed within 0.13 meV per atom in nine of ten, but about one magnetic run in fifty ended in another state."}, "notes": ["A learned potential took the relaxation's first steps, and DFT finished it. No distortion of lower symmetry was looked for, except any that an order of spins or orbitals brings, so the crystal may be unstable against one.", "The values with spin–orbit coupling rest on a further run, with no atom moved. All the others leave it out.", "The hull is built from a list of measured and predicted phases of these elements, in the same method. Most of those were relaxed by a learned potential and then loosely by DFT, which in a few left the potential's cell as it was.", "In our tests the cohesive energies of 22 transition metals missed by 0.4 eV per atom on average, and a compound carries its elements' errors in proportion.", "A label such as K1 counts that element's sites, in the structure's order.", "Our list of phases has no other structure of this formula, so none was compared.", "The gap in r²SCAN+rVV10 is typically 20 to 30% too narrow, by our tests."], "values": {"formation_energy_eV_per_atom": -1.314, "energy_above_hull_meV_per_atom": 0, "cohesive_energy_eV_per_atom": 4.18, "band_gap_eV": 2.57, "gap_is_direct": true, "least_direct_gap_eV": 2.57, "density_g_per_cm3": 3.06, "volume_Å3_per_atom": 24.23, "magnetic_order": "none", "formation_energy_with_spin_orbit_eV_per_atom": -1.309, "band_gap_with_spin_orbit_eV": 2.54, "least_direct_gap_with_spin_orbit_eV": 2.54, "dimensions_of_bonding": 3, "is_polar": true, "nearest_neighbours_Å": {"H–S": 1.35, "W–O": 1.75, "W–S": 2.21, "K–O": 2.69}, "neighbours": {"K1": "1 O at 2.69 Å and 6 S at 3.16 to 3.39 Å", "K2": "1 O at 2.77 Å and 7 S at 3.19 to 3.69 Å", "W": "1 O at 1.75 Å and 3 S at 2.21 Å [WOS₃ tetrahedron]", "O": "1 W at 1.75 Å and 3 K (1 at 2.69 and 2 at 2.77 Å)", "H": "1 S at 1.35 Å, facing 2 S at 3.00 Å (S–H···S 135°, beyond van der Waals contact)", "S1": "1 W at 2.21 Å and 4 K (2 at 3.27 and 2 at 3.43 Å)", "S2": "1 H at 1.35 Å and 6 K at 3.16 to 3.22 Å", "S3": "1 W at 2.21 Å and 5 K at 3.26 to 3.69 Å"}, "shortest_distances_of_other_pairs_Å": {"K–W": 3.87, "K–K": 3.89}, "lowest_mixture_of_other_formulas": [{"formula": "K2WS4", "space_group": "Pnma", "share_of_atoms": 0.467, "formation_energy_eV_per_atom": -1.136, "structure_is_from": "the Materials Project"}, {"formula": "KSH", "space_group": "P2_1/m", "share_of_atoms": 0.3, "formation_energy_eV_per_atom": -0.92, "structure_is_from": "the Materials Project"}, {"formula": "K2WO3S", "space_group": "C2/m", "share_of_atoms": 0.233, "formation_energy_eV_per_atom": -2.088, "structure_is_from": "our own calculations"}], "energy_above_that_mixture_meV_per_atom": -21}, "structure": {"cell": {"a": 9.514, "b": 6.338, "c": 8.037}, "sites": [["K", "2a", 0, -0.0006, 0], ["K", "4b", 0.2285, 0.6079, 0.2557], ["W", "2a", 0, 0.9968, 0.51], ["O", "2a", 0, 0.8681, 0.3176], ["H", "2a", 0, 0.5911, 0.8243], ["S", "2a", 0, 0.3424, 0.4767], ["S", "2a", 0, 0.4964, 0.9744], ["S", "4b", 0.1888, 0.8999, 0.6507]], "relaxed_in": "r²SCAN+rVV10", "before_relaxation": {"source": "a calculated one from the Materials Project", "space_group": "Pmn2_1", "cell": {"a": 9.721, "b": 6.54, "c": 8.355}, "sites": [["K", "2a", 0, 0.0032, 0], ["K", "4b", 0.2274, 0.6057, 0.2522], ["W", "2a", 0, 0.9981, 0.5055], ["O", "2a", 0, 0.8701, 0.3153], ["H", "2a", 0, 0.6134, 0.837], ["S", "2a", 0, 0.3379, 0.474], ["S", "2a", 0, 0.5006, 0.9729], ["S", "4b", 0.1868, 0.9055, 0.6454]]}}, "notes_on_the_results": {"notes": ["The formation energy is relative to bcc K, bcc W, O₂ molecules, H₂ molecules and orthorhombic S₈.", "The relaxed crystal is itself among the listed phases, one from the Materials Project, and the Materials Project or the COD lists a sample in its space group.", "No moments survive from a start with parallel spins.", "The band gap is direct, at the zone-boundary point k = (0, 0.5, 0). Here k is in the reciprocal axes of the conventional cell."]}, "run_times": {"relaxation_and_ground_state": ["r²SCAN+rVV10 single point, 2 runs (20 atoms): 20 s (18 k-points) and 39 s (24 k-points, spin-polarised) on 4 vCPUs (AMD EPYC).", "r²SCAN+rVV10 single point (20 atoms, 72 k-points): 14 s on 16 vCPUs (AMD EPYC).", "r²SCAN+rVV10 relaxation (20 atoms, 24 k-points, 7 steps): 24 s on 16 vCPUs (AMD EPYC).", "r²SCAN+rVV10 single point with band energies, 2 runs (20 atoms, 24 k-points): 16 s (bands at 22 k-points) and 18 s (bands at 59 k-points) on 16 vCPUs (AMD EPYC).", "r²SCAN+rVV10+SOC single point with band energies (20 atoms, 18 k-points, bands at 13 k-points): 35 s on 16 vCPUs (AMD EPYC).", "Together these used 32 vCPU-minutes."]}}